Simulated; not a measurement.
{"formula": "YMgInS4", "space_group": "Imma", "property": "point defect", "of": {"defect": "Mg vacancy"}, "method": {"name": "HSE06 supercell at one k-point, with the atoms held where r²SCAN left them after a search in PBEsol, and corrected for its size", "program": "VASP 6.6.1, with our DFT code for the band gap and the permittivities, and pydefect 0.10.1 for the correction"}, "notes": ["Charges from +4 to −2 were calculated, in a supercell of 56 atoms whose images lie 11.0 Å apart. There, at one mean-value k-point, away from Γ, VASP relaxed 32 defect structures with PBEsol, and then, with r²SCAN, the best at each charge that the defect held. A relaxation stops, often at its first step in the second functional, once it is predicted to gain under 4 meV more in the first or 8 meV in the second, and that gain is counted. One that runs out of steps may have up to 50 meV left. The size correction (after Kumagai and Oba) uses a static permittivity of 12.4 to 12.7 by axis.", "The remaining notes are on the crystal's structure and ground state.", "The gap in r²SCAN is typically 20 to 30% too narrow, by our tests."], "caution": "Some of these results are doubtful; see the notes after them.", "structure": {"cell": {"a": 7.718, "b": 7.772, "c": 10.917}, "sites": [["Y", "4a", 0, 0, 0], ["Mg", "4c", 0.25, 0.25, 0.25], ["In", "4e", 0, 0.25, 0.6317], ["S", "8h", 0, 0.0213, 0.2485], ["S", "8i", 0.2446, 0.25, 0.0089]], "relaxed_in": "r²SCAN", "starting_structure": "a calculated one from the Alexandria database"}, "values": {"host_band_gap_eV": 1.72, "stable_charges": [4, 2, 0, -2], "further_charges_may_be_stable": true, "transition_levels": [{"charges": "+4/+2", "above_valence_band_eV": null, "below_conduction_band_eV": null}, {"charges": "+2/0", "above_valence_band_eV": null, "below_conduction_band_eV": null}, {"charges": "0/-2", "above_valence_band_eV": 1.39, "below_conduction_band_eV": 0.33}]}, "ground_state": {"method": "r²SCAN", "program": "our DFT code", "energy_above_hull_meV_per_atom": 28, "magnetic_order": "none"}, "notes_on_the_results": {"notes": ["VASP then ran HSE06 on seven of the defect's structures and on the perfect cell, with the atoms held. Those are the states that were stable in r²SCAN or might become so, and the hybrid hasn't tested any other charge. The valence-band top is the perfect cell's highest level, moved by r²SCAN's step from its k-point to the true top, and the gap of 1.7 eV is HSE06's by our DFT code.", "A hybrid can put a charge's structures and spins in another order than r²SCAN does, and tends to favour bonds between anions. So any other one that r²SCAN had relaxed was to be repeated too, if by r²SCAN's differences of energy it would come within 0.2 eV of being stable in HSE06, within 0.5 eV at a charge that HSE06 hadn't yet run, or within 0.8 eV where it has more such bonds than r²SCAN's choice. None came so near.", "As the Fermi level rises through the gap, the defect's charge goes from +4 to +2, then 0, then −2. (0/−2) lies 1.39 eV above the valence-band top and 0.33 eV below the conduction-band bottom. It takes more than one electron at once (negative U), and there the charge −1 lies 0.59 eV higher.", "At a charge of −2, its 6 nearest S (at first 2.63 Å away) move about 0.1 Å outwards. At a charge of 0, one S atom nearby moves 1.0 Å, and then has 1 S at 2.07 Å, while one other S atom moves 0.9 Å. At a charge of +2, one S atom nearby moves 2.3 Å, into the empty site, and then has 2 S at 2.06 to 2.13 Å. At a charge of +4, one S atom nearby moves 3.1 Å, into the empty site, and then has 3 S at 2.11 to 2.16 Å.", "At a charge of 0 at least one starting structure didn't settle, or rearranged the whole cell, and is left out. At a charge of 0 or above, the vacancy's holes can bond the anions around it in many ways. So further starting structures brought those anions together, or moved one towards the empty site. The most promising new structures, if any, were also relaxed in r²SCAN, and count where it finds them clearly lower. A still lower one isn't ruled out. That near the valence-band top, and at so high a charge, (+4/+2) may not lie in the gap at all, given the error of the correction for the cell's size.", "At a charge of +4 it has in effect become S on Mg's site beside a vacancy of S. No barrier to that change was calculated, so a plain vacancy may persist, with other levels. Only the nearest neighbours are listed, so longer bonds may be left out.", "The study in r²SCAN has these doubts, which the hybrid hasn't tested. With the Fermi level at the valence-band top, In on Mg's site and a distant vacancy of In together may cost less, so there this vacancy may turn into such a pair.", "Separate calculations, on this crystal or similar ones, suggest that, at a charge of +4, +3 or +2, the vacancy may have a lower structure than this search found. So the values that this is estimated to change most aren't given, and others may be off by some tenths of an eV. The other values and notes are for the structures that were found, which may persist behind a barrier that wasn't calculated."], "on_the_method": {"known_error": "This sort of defect wasn't checked systematically, but donors' levels deeper than 0.1 eV were 0.3 eV from measured ones on average, and anion vacancies' 0.5 eV."}}, "run_times": {"this_property": ["Our DFT code, r²SCAN single point (14 atoms, 3×3×3 k-mesh): 11 s on 4 vCPUs (Intel Xeon).", "Our DFT code, HSE06 single point (14 atoms, 48 k-points): 53 s on 16 vCPUs (Intel Xeon).", "Our DFT code, r²SCAN single point with band energies (14 atoms, 4×4×4 k-mesh, bands at 4 k-points): 18 s on 4 vCPUs (Intel Xeon).", "Our DFT code, r²SCAN DFPT Γ-point phonons, permittivity and Born charges with their ground state (14 atoms, 4×4×4 k-mesh, 5×5×5 k-mesh for the density and further k-points of its own for the field's response): 68 s on 16 vCPUs (AMD EPYC).", "pydefect, finite-size charge corrections, 40 runs: 2 to 3 s each on 4 vCPUs, summing to 83 s.", "Its runs, timed or not, include those on the perfect crystal, and the semilocal search for the defect's structures."]}}